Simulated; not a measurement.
{"formula": "Ti4IrPd", "space_group": "P4/mmm", "property": "relaxed structure and formation energy", "method": {"name": "r²SCAN", "program": "dft", "known_error": "On alloys and other crystals with few anions or none in our tests, it missed measured formation enthalpies by 0.05 eV per atom and volumes by 1.5% on average. Its competing phases and elements may have used any of our builds. Put on one zero, their energies agreed within 0.13 meV per atom in nine of ten, but about one magnetic run in fifty ended in another state."}, "notes": ["A learned potential took the relaxation's first steps, and DFT finished it. No distortion of lower symmetry was looked for, except any that an order of spins or orbitals brings, so the crystal may be unstable against one.", "The values with spin–orbit coupling rest on a further run, with no atom moved. All the others leave it out.", "The hull is built from a list of measured and predicted phases of these elements, in the same method. Most of those were relaxed by a learned potential and then loosely by DFT, which in a few left the potential's cell as it was.", "In our tests the cohesive energies of 22 transition metals missed by 0.4 eV per atom on average, and a compound carries its elements' errors in proportion.", "The states at the Fermi level are averaged over about 0.1 eV.", "A label such as Ti1 counts that element's sites, in the structure's order.", "The formation energy is relative to ω-Ti (lower in r²SCAN than its usual form), fcc Ir and fcc Pd (ferromagnetic in r²SCAN, unlike the real metal; the moments lower that metal by about 10 meV per Pd atom).", "Our list of phases has no other structure of this formula, so none was compared."], "structure": {"cell": {"a": 3.06, "c": 9.987}, "sites": [["Ti", "2g", 0, 0, 0.3328], ["Ti", "2h", 0.5, 0.5, 0.1596], ["Ir", "1a", 0, 0, 0], ["Pd", "1d", 0.5, 0.5, 0.5]], "relaxed_in": "r²SCAN", "before_relaxation": {"source": "a calculated one from the Open Quantum Materials Database", "space_group": "P4/mmm", "cell": {"a": 3.076, "c": 9.908}, "sites": [["Ti", "2g", 0, 0, 0.3317], ["Ti", "2h", 0.5, 0.5, 0.1606], ["Ir", "1a", 0, 0, 0], ["Pd", "1d", 0.5, 0.5, 0.5]]}}, "values": {"formation_energy_eV_per_atom": -0.611, "energy_above_hull_meV_per_atom": 6, "cohesive_energy_eV_per_atom": 5.6, "band_gap_eV": 0.0, "states_at_fermi_level_per_eV_per_atom": 0.53, "unenhanced_sommerfeld_coefficient_mJ_per_K2_per_mol_of_atoms": 1.24, "density_g_per_cm3": 8.7, "volume_Å3_per_atom": 15.59, "magnetic_order": "none", "formation_energy_with_spin_orbit_eV_per_atom": -0.608, "band_gap_with_spin_orbit_eV": 0.0, "states_at_fermi_level_with_spin_orbit_per_eV_per_atom": 0.52, "dimensions_of_bonding": 3, "is_polar": false, "nearest_neighbours_Å": {"Ti–Ir": 2.69, "Ti–Pd": 2.73}, "neighbours": {"Ti1": "4 Pd at 2.73 Å, 9 Ti (4 at 2.77, 4 at 3.06 and 1 at 3.34 Å) and 1 Ir at 3.32 Å", "Ti2": "4 Ir at 2.69 Å and 9 Ti (4 at 2.77, 4 at 3.06 and 1 at 3.19 Å)", "Ir": "8 Ti at 2.69 Å and 4 Ir at 3.06 Å", "Pd": "8 Ti at 2.73 Å and 4 Pd at 3.06 Å"}, "lowest_mixture_of_other_formulas": [{"formula": "Ti2Ir", "space_group": "I4/mmm", "share_of_atoms": 0.5, "formation_energy_eV_per_atom": -0.781, "structure_is_by_analogy": true}, {"formula": "Ti2Pd", "space_group": "I4/mmm", "share_of_atoms": 0.5, "formation_energy_eV_per_atom": -0.453, "structure_is_from": "the Materials Project"}], "energy_above_that_mixture_meV_per_atom": 6}, "notes_on_the_results": {"notes": ["The relaxed crystal is itself among the listed phases, one from OQMD.", "No lower state came from starting with parallel or opposed spins."]}, "run_times": {"relaxation_and_ground_state": ["The learned potential PET-MAD, first guess at the structure, which DFT may not use (6 atoms): 14 s on 4 vCPUs (AMD EPYC).", "r²SCAN single point, 13 runs: from 5 s (6 atoms, 384 k-points, light settings) to 28 s (12 atoms, 192 k-points, spin-polarised, light settings) on 4 vCPUs (AMD EPYC), summing to 3.0 min.", "r²SCAN relaxation (6 atoms, 392 k-points, 6 steps): 15 s on 4 vCPUs (AMD EPYC).", "r²SCAN single point with band energies (6 atoms, 486 k-points, bands at 234 k-points): 16 s on 4 vCPUs (AMD EPYC).", "r²SCAN single point with density of states (6 atoms, 200 k-points, 1,600-point k-mesh for the density of states): 13 s on 4 vCPUs (AMD EPYC).", "r²SCAN+SOC single point with density of states (6 atoms, 200 k-points, 1,600-point k-mesh for the density of states): 13 s on 16 vCPUs (AMD EPYC).", "Together these used 19 vCPU-minutes."]}}